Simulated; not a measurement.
{"formula": "Y2PdPt", "space_group": "P4/mmm", "property": "relaxed structure and formation energy", "method": {"name": "r²SCAN", "program": "our DFT code", "known_error": "On alloys and other crystals with few anions or none in our tests, it missed measured formation enthalpies by 0.05 eV per atom and volumes by 1.5% on average. Its competing phases and elements may have used any of our builds. Put on one zero, their energies agreed within 0.13 meV per atom in nine of ten, but about one magnetic run in fifty ended in another state."}, "notes": ["A learned potential took the relaxation's first steps, and DFT finished it. No distortion of lower symmetry was looked for, except any that an order of spins or orbitals brings, so the crystal may be unstable against one.", "The values with spin–orbit coupling rest on a further run, with no atom moved. All the others leave it out. In our tests on six compounds, our DFT code and VASP differed by 0.01 eV per atom on average in the coupling's effect on the formation energy.", "The hull is built from a list of measured and predicted phases of these elements, in the same method. Most of those were relaxed by a learned potential and then loosely by DFT, which in a few left the potential's cell as it was.", "In our tests the cohesive energies of 22 transition metals missed by 0.4 eV per atom on average, and a compound carries its elements' errors in proportion.", "The states at the Fermi level are averaged over about 0.1 eV.", "The formation energy is relative to hcp Y (ferromagnetic in r²SCAN, unlike the real metal; the moments lower that metal by about 40 meV per Y atom), fcc Pd (ferromagnetic in r²SCAN, unlike the real metal; the moments lower that metal by about 10 meV per Pd atom) and fcc Pt."], "values": {"formation_energy_eV_per_atom": -1.095, "energy_above_hull_meV_per_atom": 52, "cohesive_energy_eV_per_atom": 5.6, "band_gap_eV": 0.0, "states_at_fermi_level_per_eV_per_atom": 0.54, "unenhanced_sommerfeld_coefficient_mJ_per_K2_per_mol_of_atoms": 1.27, "density_g_per_cm3": 9.38, "volume_Å3_per_atom": 21.22, "magnetic_order": "none", "formation_energy_with_spin_orbit_eV_per_atom": -1.077, "band_gap_with_spin_orbit_eV": 0.0, "states_at_fermi_level_with_spin_orbit_per_eV_per_atom": 0.54, "dimensions_of_bonding": 3, "is_polar": false, "nearest_neighbours_Å": {"Y–Pd": 3.02, "Y–Pt": 3.02}, "neighbours": {"Y": "4 Pd at 3.02 Å, 4 Pt at 3.02 Å and 6 Y (4 at 3.48 and 2 at 3.50 Å)", "Pd": "8 Y at 3.02 Å, 4 Pt at 3.48 Å and 2 Pd at 3.50 Å", "Pt": "8 Y at 3.02 Å, 4 Pd at 3.48 Å and 2 Pt at 3.50 Å"}, "lowest_mixture_of_other_formulas": [{"formula": "Y3Pd2Pt", "space_group": "P2_1/m", "share_of_atoms": 0.6, "formation_energy_eV_per_atom": -1.073, "structure_is_by_analogy": true}, {"formula": "Y4PdPt3", "space_group": "Pm", "share_of_atoms": 0.4, "formation_energy_eV_per_atom": -1.251, "structure_is_from": "OQMD"}], "energy_above_that_mixture_meV_per_atom": 50}, "structure": {"cell": {"a": 4.926, "c": 3.499}, "sites": [["Y", "2e", 0, 0.5, 0.5], ["Pd", "1a", 0, 0, 0], ["Pt", "1c", 0.5, 0.5, 0]], "relaxed_in": "r²SCAN", "before_relaxation": {"source": "a calculated one from the Alexandria database", "space_group": "P4/mmm", "cell": {"a": 4.998, "c": 3.453}, "sites": [["Y", "2e", 0, 0.5, 0.5], ["Pd", "1a", 0, 0, 0], ["Pt", "1c", 0.5, 0.5, 0]]}}, "notes_on_the_results": {"notes": ["The crystal lies 52 meV per atom above another structure of this formula, one built by analogy with a form of Dy₂PdPt, in space group Pmc2_1. That structure has a formation energy of −1.147 eV per atom and 22.1 Å³ per atom, and is listed with 8 atoms in its primitive cell. On its own mesh of k-points, that structure's gap is zero in r²SCAN.", "No lower state came from starting with parallel spins."]}, "run_times": {"relaxation_and_ground_state": ["The learned potential PET-MAD, first guess at the structure, which DFT may not use (4 atoms): 10 s on 4 vCPUs (AMD EPYC).", "Our DFT code, r²SCAN single point, 4 runs (4 atoms): from 5 s (175 k-points, spin-polarised) to 11 s (350 k-points, light settings) on 4 vCPUs (Intel Xeon), summing to 30 s.", "Our DFT code, r²SCAN relaxation (4 atoms, 432 k-points, 4 steps): 11 s on 4 vCPUs (Intel Xeon).", "Our DFT code, r²SCAN relaxation (4 atoms, 2,560 k-points, 4 steps): 8 s on 16 vCPUs (Intel Xeon).", "Our DFT code, r²SCAN single point with band energies (4 atoms, 504 k-points, bands at 249 k-points): 11 s on 4 vCPUs (Intel Xeon).", "Our DFT code, r²SCAN single point with density of states (4 atoms, 1,728 k-points): 14 s on 4 vCPUs (Intel Xeon).", "Our DFT code, r²SCAN+SOC single point with density of states (4 atoms, 1,728 k-points): 17 s on 16 vCPUs (Intel Xeon).", "Together these used 12 vCPU-minutes."]}}